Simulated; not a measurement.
{"series": "Ions by the loss of X from Hf(OH)2X2, in the gas", "what_changes": "the ligand X", "about": "These values are gathered from the members' own records, and the series may have further members that aren't given here. A pair of members is compared in the methods that have both. The methods disagree on it if two put it in opposite orders, each by more than any stated margin, and it's otherwise too close to tell if one is within that margin. Signs are counted likewise. A percentage is null where the mean size is within the margin. Agreement between methods doesn't show that they're right.", "quantities": [{"quantity": "the threshold at 0 K of dissociative attachment, with the electron on what is lost, in eV", "methods_and_checks": ["A threshold is the least energy that an electron has to bring for the parts at rest, with no barrier or resonance calculated, and a negative one means that the step gives out energy. Single points in PySCF, in a triple-zeta basis with diffuse functions (quadruple zeta for CCSD(T)), on ωB97X-D3(BJ) structures, with a shared spin–orbit shift and, unless the value is vertical, zero-point energy. A member may never have been made. Each ion has the lowest form that any start reached. Other isomers weren't searched for, and may lie lower. Thresholds of attachment aren't checked against measurements."], "members": [{"member": "e⁻ + HfCp2(OH)2 → HfCp(OH)2 + Cp⁻ (X = Cp)", "ωB97M-V": 1.95, "PBE0-D3(BJ)": 1.84, "r²SCAN-D4": 1.82, "B2GP-PLYP-D3(BJ)": 2.0}, {"member": "e⁻ + HfF2(OH)2 → HfF(OH)2 + F⁻ (X = F)", "ωB97M-V": 3.62, "PBE0-D3(BJ)": 3.54, "r²SCAN-D4": 3.61, "B2GP-PLYP-D3(BJ)": 3.57, "CCSD(T)": 3.6}, {"member": "e⁻ + HfCl2(OH)2 → HfCl(OH)2 + Cl⁻ (X = Cl)", "ωB97M-V": 1.76, "PBE0-D3(BJ)": 1.74, "r²SCAN-D4": 1.74, "B2GP-PLYP-D3(BJ)": 1.83, "CCSD(T)": 1.77}, {"member": "e⁻ + Hf(NMe2)2(OH)2 → Hf(NMe2)(OH)2 + NMe2⁻ (X = NMe2, dimethylamido)", "ωB97M-V": 3.52, "PBE0-D3(BJ)": 3.4, "r²SCAN-D4": 3.29, "B2GP-PLYP-D3(BJ)": 3.57}], "agreement": {"margin": 0.05, "all methods": {"on_each_member's_sign": {"agree": 4, "disagree": 0}, "on_each_pair's_order": {"agree": 5, "disagree": 0, "too_close_to_tell": 1}}, "PBE0-D3(BJ) against ωB97M-V": {"on_each_member's_sign": {"agree": 4, "disagree": 0}, "on_each_pair's_order": {"agree": 6, "disagree": 0}, "mean_difference": -0.0825, "mean_absolute_difference_as_percent_of_the_mean_size": 3.0, "mean_absolute_difference_in_changes_between_members_as_percent_of_their_mean_size": 4.6}, "r²SCAN-D4 against ωB97M-V": {"on_each_member's_sign": {"agree": 4, "disagree": 0}, "on_each_pair's_order": {"agree": 6, "disagree": 0}, "mean_difference": -0.0975, "mean_absolute_difference_as_percent_of_the_mean_size": 3.6, "mean_absolute_difference_in_changes_between_members_as_percent_of_their_mean_size": 10.8}, "B2GP-PLYP-D3(BJ) against ωB97M-V": {"on_each_member's_sign": {"agree": 4, "disagree": 0}, "on_each_pair's_order": {"agree": 5, "disagree": 0, "too_close_to_tell": 1}, "mean_difference": 0.03, "mean_absolute_difference_as_percent_of_the_mean_size": 2.0, "mean_absolute_difference_in_changes_between_members_as_percent_of_their_mean_size": 5.0}, "CCSD(T) against ωB97M-V": {"on_each_member's_sign": {"agree": 2, "disagree": 0}, "on_each_pair's_order": {"agree": 1, "disagree": 0}, "mean_difference": -0.005, "mean_absolute_difference_as_percent_of_the_mean_size": 0.6, "mean_absolute_difference_in_changes_between_members_as_percent_of_their_mean_size": 1.6}}}, {"quantity": "the threshold at 0 K of dissociative ionisation, in eV", "methods_and_checks": ["A threshold is the least energy that an electron has to bring for the parts at rest, with no barrier or resonance calculated, and a negative one means that the step gives out energy. Single points in PySCF, in a triple-zeta basis with diffuse functions (quadruple zeta for CCSD(T)), on ωB97X-D3(BJ) structures, with a shared spin–orbit shift and, unless the value is vertical, zero-point energy. A member may never have been made. Each ion has the lowest form that any start reached. Other isomers weren't searched for, and may lie lower. The check that follows covers only the members that are marked as within it. On 16 measured thresholds of dissociative ionisation (of halomethanes, three hydrides and three carbonyls), ωB97M-V is off by a mean of 0.25 eV (2.1%), which passes the limit of 3% that was set beforehand, as do its trends."], "members": [{"member": "e⁻ + HfCp2(OH)2 → HfCp(OH)2⁺ + Cp + 2 e⁻ (X = Cp)", "ωB97M-V": 9.55, "PBE0-D3(BJ)": 9.44, "r²SCAN-D4": 9.46, "B2GP-PLYP-D3(BJ)": 9.67}, {"member": "e⁻ + HfF2(OH)2 → HfF(OH)2⁺ + F + 2 e⁻ (X = F)", "ωB97M-V": 13.82, "PBE0-D3(BJ)": 13.67, "r²SCAN-D4": 13.83, "B2GP-PLYP-D3(BJ)": 13.84, "CCSD(T)": 13.87}, {"member": "e⁻ + HfCl2(OH)2 → HfCl(OH)2⁺ + Cl + 2 e⁻ (X = Cl)", "ωB97M-V": 12.21, "PBE0-D3(BJ)": 12.14, "r²SCAN-D4": 12.23, "B2GP-PLYP-D3(BJ)": 12.22, "CCSD(T)": 12.21}, {"member": "e⁻ + Hf(NMe2)2(OH)2 → Hf(NMe2)(OH)2⁺ + NMe2 + 2 e⁻ (X = NMe2, dimethylamido)", "ωB97M-V": 9.92, "PBE0-D3(BJ)": 9.77, "r²SCAN-D4": 9.71, "B2GP-PLYP-D3(BJ)": 9.97}], "agreement": {"margin": 0.05, "all methods": {"on_each_member's_sign": {"agree": 4, "disagree": 0}, "on_each_pair's_order": {"agree": 6, "disagree": 0}}, "PBE0-D3(BJ) against ωB97M-V": {"on_each_member's_sign": {"agree": 4, "disagree": 0}, "on_each_pair's_order": {"agree": 6, "disagree": 0}, "mean_difference": -0.12, "mean_absolute_difference_as_percent_of_the_mean_size": 1.1, "mean_absolute_difference_in_changes_between_members_as_percent_of_their_mean_size": 1.9}, "r²SCAN-D4 against ωB97M-V": {"on_each_member's_sign": {"agree": 4, "disagree": 0}, "on_each_pair's_order": {"agree": 6, "disagree": 0}, "mean_difference": -0.0675, "mean_absolute_difference_as_percent_of_the_mean_size": 0.7, "mean_absolute_difference_in_changes_between_members_as_percent_of_their_mean_size": 5.2}, "B2GP-PLYP-D3(BJ) against ωB97M-V": {"on_each_member's_sign": {"agree": 4, "disagree": 0}, "on_each_pair's_order": {"agree": 6, "disagree": 0}, "mean_difference": 0.05, "mean_absolute_difference_as_percent_of_the_mean_size": 0.4, "mean_absolute_difference_in_changes_between_members_as_percent_of_their_mean_size": 2.4}, "CCSD(T) against ωB97M-V": {"on_each_member's_sign": {"agree": 2, "disagree": 0}, "on_each_pair's_order": {"agree": 1, "disagree": 0}, "mean_difference": 0.025, "mean_absolute_difference_as_percent_of_the_mean_size": 0.2, "mean_absolute_difference_in_changes_between_members_as_percent_of_their_mean_size": 3.1}}}, {"quantity": "the threshold at 0 K of dissociative attachment, with the electron on what remains, in eV", "methods_and_checks": ["A threshold is the least energy that an electron has to bring for the parts at rest, with no barrier or resonance calculated, and a negative one means that the step gives out energy. Single points in PySCF, in a triple-zeta basis with diffuse functions (quadruple zeta for CCSD(T)), on ωB97X-D3(BJ) structures, with a shared spin–orbit shift and, unless the value is vertical, zero-point energy. A member may never have been made. Each ion has the lowest form that any start reached. Other isomers weren't searched for, and may lie lower. Thresholds of attachment aren't checked against measurements."], "members": [{"member": "e⁻ + HfCp2(OH)2 → HfCp(OH)2⁻ + Cp (X = Cp)", "ωB97M-V": 3.68, "PBE0-D3(BJ)": 3.5, "r²SCAN-D4": 3.45, "B2GP-PLYP-D3(BJ)": 3.67}, {"member": "e⁻ + HfF2(OH)2 → HfF(OH)2⁻ + F (X = F)", "ωB97M-V": 6.27, "PBE0-D3(BJ)": 6.13, "r²SCAN-D4": 6.35, "B2GP-PLYP-D3(BJ)": 6.24, "CCSD(T)": 6.17}, {"member": "e⁻ + HfCl2(OH)2 → HfCl(OH)2⁻ + Cl (X = Cl)", "ωB97M-V": 4.61, "PBE0-D3(BJ)": 4.56, "r²SCAN-D4": 4.69, "B2GP-PLYP-D3(BJ)": 4.57, "CCSD(T)": 4.44}, {"member": "e⁻ + Hf(NMe2)2(OH)2 → Hf(NMe2)(OH)2⁻ + NMe2 (X = NMe2, dimethylamido)", "ωB97M-V": 3.64, "PBE0-D3(BJ)": 3.48, "r²SCAN-D4": 3.44, "B2GP-PLYP-D3(BJ)": 3.66}], "agreement": {"margin": 0.05, "all methods": {"on_each_member's_sign": {"agree": 4, "disagree": 0}, "on_each_pair's_order": {"agree": 5, "disagree": 0, "too_close_to_tell": 1}}, "PBE0-D3(BJ) against ωB97M-V": {"on_each_member's_sign": {"agree": 4, "disagree": 0}, "on_each_pair's_order": {"agree": 5, "disagree": 0, "too_close_to_tell": 1}, "mean_difference": -0.133, "mean_absolute_difference_as_percent_of_the_mean_size": 2.9, "mean_absolute_difference_in_changes_between_members_as_percent_of_their_mean_size": 4.6}, "r²SCAN-D4 against ωB97M-V": {"on_each_member's_sign": {"agree": 4, "disagree": 0}, "on_each_pair's_order": {"agree": 5, "disagree": 0, "too_close_to_tell": 1}, "mean_difference": -0.0675, "mean_absolute_difference_as_percent_of_the_mean_size": 3.2, "mean_absolute_difference_in_changes_between_members_as_percent_of_their_mean_size": 13.7}, "B2GP-PLYP-D3(BJ) against ωB97M-V": {"on_each_member's_sign": {"agree": 4, "disagree": 0}, "on_each_pair's_order": {"agree": 5, "disagree": 0, "too_close_to_tell": 1}, "mean_difference": -0.015, "mean_absolute_difference_as_percent_of_the_mean_size": 0.5, "mean_absolute_difference_in_changes_between_members_as_percent_of_their_mean_size": 2.3}, "CCSD(T) against ωB97M-V": {"on_each_member's_sign": {"agree": 2, "disagree": 0}, "on_each_pair's_order": {"agree": 1, "disagree": 0}, "mean_difference": -0.135, "mean_absolute_difference_as_percent_of_the_mean_size": 2.5, "mean_absolute_difference_in_changes_between_members_as_percent_of_their_mean_size": 4.2}}}]}